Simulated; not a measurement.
{"material": "amorphous Si₆₂Ge₂₄B₁₄ oxide", "family": "silicate glasses and oxynitrides", "design": {"base": "Si", "second": "B", "second_percent": 14, "third": "Ge", "third_percent": 24, "fourth": null, "fourth_percent": 0, "nitrogen": 0}, "nominal_atomic_percent": {"B": 4.78, "Ge": 8.19, "O": 65.87, "Si": 21.16}, "method": "One cell of this glass, which learned potentials quenched from the melt and DFT then relaxed. One cell's values scatter about the glass's. Springs kept the hot anions from pairing. So fast a quench leaves more disorder than a real glass has, and the composition may really crystallise or unmix. VASP then calculated the cells in r²SCAN+rVV10 at one k-point, without spin. A cell counts as relaxed if no force is over 0.15 eV/Å. A learned potential proposes how the ions follow a strain or a field, and directions in which it slides are pinned. That can leave one cell's modulus a fifth too high. The moduli are Voigt's averages, an upper bound. Neighbours are counted within 1.32 times the cation's usual distance to its three nearest anions, and their means are over the cations. The mean bond length averages each kind of bond's median. The formation energy is from the elements' crystals and molecules, whose runs had their own cutoff and k-meshes, with no correction. The electrons' responses are plain r²SCAN's. The spectrum is of independent electrons on a finer mesh, with the empty bands raised by HSE06's shift. Tauc's line is fitted where α is 30,000 to 100,000 per cm, and no gap is given where it ends well below the cells' lowest transitions. The index is at 633 nm, from ε∞ in a finite field, with that spectrum's dispersion.", "check_against_measurements": {"summary": "Against measurements on dense films and bulk glasses of oxides and oxynitrides, this method's mean error, and its root-mean-square error in a change, were: density 1% low and 5% (45 cases); Young's modulus 18% low and 21% (29 cases); index 1% high and 3% (34 cases); dielectric constant κ 3% low and 37% (76 cases); Tauc gap 13% low and 23% (31 cases, and 1 with no value). Over amorphous materials of all sorts, they were 1% high and 2% for 50 bond lengths, and 1% high and 13% for 53 coordination numbers. No formation energy or thermal conductivity was compared.", "properties": {"density": {"bar": "met", "least_change_taken_as_resolved": "12%"}, "Young's modulus": {"bar": "missed, with an error in a change of 21% (23% among films), against a bar of 11% and 64% for predicting no change", "least_change_taken_as_resolved": "26%"}, "refractive index": {"bar": "missed, with an error in a change of 4.1% among films, against a bar of 3.5% and 19% for predicting no change", "least_change_taken_as_resolved": "7%"}, "dielectric constant κ": {"bar": "missed, with an error in a change of 37% (45% among films), against a bar of 15% and 90% for predicting no change", "least_change_taken_as_resolved": "45%"}, "Tauc gap": {"bar": "missed, with an error in a change of 23%, against a bar of 9% and 39% for predicting no change", "least_change_taken_as_resolved": "26%"}, "mean bond length": {"bar": "missed, with an error in a change of 2.7% among films, against a bar of 2% and 22% for predicting no change", "least_change_taken_as_resolved": "4%"}, "mean coordination number": {"bar": "missed, with an error in a change of 13% (15% among films), against a bar of 10% and 69% for predicting no change", "least_change_taken_as_resolved": "17%"}}}, "atoms_in_the_cell": {"B": 4, "Ge": 8, "O": 64, "Si": 21}, "density_g_per_cm3": 2.443, "youngs_modulus_gpa": 55.8, "mean_coordination": 3.879, "mean_bond_length_angstrom": 1.629, "formation_energy_ev_per_atom": -2.621, "bulk_modulus_gpa": 38.509, "shear_modulus_gpa": 22.169, "failures": [], "structure_from_the_learned_potential": {"cubic_cell_side_angstrom": 11.519, "positions_angstrom": {"B": [[6.019, 0.39, 5.871], [3.81, 10.302, 0.165], [7.465, 9.595, 1.824], [5.446, 9.668, 5.259]], "Ge": [[1.806, 2.655, 5.783], [2.46, 9.672, 9.245], [10.243, 9.694, 4.549], [6.997, 7.474, 3.555], [3.136, 4.736, 3.621], [8.59, 5.014, 3.505], [3.43, 0.389, 6.994], [10.979, 1.527, 0.793]], "O": [[4.836, 11.114, 11.283], [4.832, 8.753, 4.415], [0.649, 2.809, 0.973], [0.238, 10.296, 5.193], [6.858, 7.093, 5.268], [3.144, 9.494, 10.821], [9.06, 10.826, 5.114], [11.386, 7.183, 3.235], [7.243, 0.975, 5.889], [6.917, 1.252, 11.401], [0.962, 1.345, 4.979], [10.93, 0.749, 9.183], [11.387, 5.623, 8.036], [0.93, 9.078, 1.496], [9.385, 1.95, 4.69], [10.253, 9.461, 2.8], [2.784, 8.165, 5.937], [7.287, 9.121, 3.106], [2.592, 1.911, 7.157], [9.864, 10.198, 10.557], [1.867, 4.781, 2.444], [10.843, 5.324, 10.497], [0.24, 0.172, 0.043], [6.794, 6.093, 10.206], [9.537, 2.07, 11.496], [6.783, 10.73, 1.506], [9.789, 5.414, 4.729], [3.481, 6.296, 4.314], [6.334, 4.775, 0.998], [0.746, 3.853, 6.411], [4.501, 4.279, 2.676], [6.884, 4.615, 3.686], [2.989, 3.448, 4.777], [10.263, 3.305, 8.7], [3.431, 10.252, 1.472], [7.182, 7.36, 7.857], [8.904, 5.625, 8.762], [8.443, 6.67, 2.913], [7.625, 3.629, 10.596], [1.702, 11.061, 3.171], [8.588, 8.023, 9.931], [5.694, 6.722, 2.648], [2.383, 5.85, 7.25], [2.529, 8.556, 3.327], [5.653, 10.962, 4.925], [8.387, 1.54, 9.243], [3.279, 10.973, 8.438], [0.764, 10.012, 9.488], [9.642, 1.169, 7.03], [2.756, 11.046, 5.619], [9.959, 8.1, 5.232], [11.46, 3.323, 3.467], [2.729, 8.115, 8.531], [8.707, 5.656, 0.399], [5.919, 9.224, 6.471], [10.355, 1.185, 2.397], [8.256, 8.966, 0.886], [0.473, 6.374, 5.592], [9.043, 3.542, 2.677], [7.232, 10.302, 10.457], [10.984, 5.076, 1.553], [4.761, 6.929, 7.087], [5.113, 0.805, 6.801], [10.597, 7.481, 0.736]], "Si": [[5.86, 5.097, 2.497], [8.834, 0.81, 5.687], [8.508, 9.357, 10.827], [6.424, 11.242, 0.002], [10.291, 5.918, 0.379], [8.107, 2.107, 10.73], [7.347, 5.036, 11.312], [11.137, 8.282, 2.051], [6.171, 7.616, 6.654], [2.152, 9.752, 2.32], [10.069, 2.467, 3.356], [1.409, 11.318, 4.741], [0.882, 5.413, 6.822], [0.517, 3.996, 2.093], [10.332, 4.909, 9.008], [3.417, 7.909, 4.471], [7.859, 6.785, 9.181], [10.731, 6.766, 4.668], [9.824, 1.734, 8.523], [3.174, 7.265, 7.231], [11.209, 11.012, 10.169]]}}, "structure_relaxed_by_dft": {"cubic_cell_side_angstrom": 11.501, "positions_angstrom": {"B": [[6.007, 0.404, 5.861], [3.799, 10.295, 0.174], [7.466, 9.583, 1.84], [5.435, 9.661, 5.234]], "Ge": [[1.769, 2.651, 5.769], [2.455, 9.644, 9.222], [10.215, 9.673, 4.544], [7.003, 7.454, 3.551], [3.125, 4.739, 3.619], [8.594, 4.992, 3.485], [3.416, 0.395, 6.979], [10.988, 1.515, 0.787]], "O": [[4.835, 11.092, 11.271], [4.823, 8.739, 4.392], [0.657, 2.816, 0.962], [0.236, 10.255, 5.192], [6.857, 7.077, 5.264], [3.112, 9.502, 10.811], [9.039, 10.813, 5.11], [11.365, 7.181, 3.229], [7.231, 0.991, 5.883], [6.919, 1.254, 11.395], [0.917, 1.335, 4.982], [10.915, 0.743, 9.17], [11.373, 5.628, 8.031], [0.921, 9.075, 1.485], [9.363, 1.95, 4.668], [10.223, 9.454, 2.792], [2.788, 8.161, 5.943], [7.296, 9.109, 3.124], [2.571, 1.916, 7.145], [9.858, 10.181, 10.562], [1.862, 4.796, 2.433], [10.817, 5.304, 10.49], [0.276, 0.162, 0.034], [6.774, 6.081, 10.184], [9.543, 2.05, 11.468], [6.781, 10.717, 1.517], [9.783, 5.39, 4.721], [3.48, 6.296, 4.311], [6.322, 4.75, 0.997], [0.712, 3.852, 6.399], [4.495, 4.268, 2.691], [6.887, 4.604, 3.685], [2.957, 3.448, 4.77], [10.254, 3.298, 8.686], [3.425, 10.24, 1.483], [7.183, 7.375, 7.849], [8.888, 5.615, 8.743], [8.454, 6.656, 2.902], [7.643, 3.627, 10.579], [1.671, 11.06, 3.16], [8.583, 8.001, 9.932], [5.7, 6.707, 2.636], [2.385, 5.826, 7.228], [2.5, 8.557, 3.336], [5.64, 10.958, 4.912], [8.376, 1.529, 9.223], [3.278, 10.946, 8.419], [0.755, 9.985, 9.441], [9.641, 1.174, 7.009], [2.747, 11.034, 5.599], [9.919, 8.079, 5.226], [11.446, 3.311, 3.457], [2.742, 8.078, 8.536], [8.681, 5.664, 0.403], [5.904, 9.212, 6.449], [10.354, 1.161, 2.386], [8.249, 8.947, 0.899], [0.475, 6.377, 5.584], [9.032, 3.521, 2.639], [7.224, 10.281, 10.452], [10.953, 5.075, 1.566], [4.765, 6.906, 7.08], [5.098, 0.813, 6.794], [10.578, 7.476, 0.725]], "Si": [[5.857, 5.078, 2.498], [8.817, 0.819, 5.674], [8.503, 9.337, 10.823], [6.418, 11.229, 0.013], [10.267, 5.912, 0.384], [8.107, 2.1, 10.712], [7.332, 5.028, 11.293], [11.112, 8.278, 2.042], [6.168, 7.606, 6.644], [2.136, 9.75, 2.319], [10.056, 2.45, 3.335], [1.389, 11.297, 4.735], [0.876, 5.41, 6.81], [0.518, 3.998, 2.087], [10.318, 4.901, 8.994], [3.404, 7.909, 4.466], [7.848, 6.776, 9.167], [10.709, 6.755, 4.66], [9.814, 1.729, 8.504], [3.178, 7.241, 7.224], [11.202, 10.985, 10.151]]}}, "run_times": ["melt and quench on the learned potential PET-MAD-S 1.6 (with VASP's single points, to correct its pressure), 6 runs (97 to 102 atoms): 7,859 to 9,323 s each on 4 vCPUs (AMD EPYC).", "r²SCAN+rVV10 relaxation in VASP, 6 runs (97 to 102 atoms): 608 to 1,764 s each on 16 vCPUs (AMD EPYC, Intel Xeon).", "r²SCAN response to a field in VASP, 4 runs (97 to 102 atoms): 900 to 2,322 s each on 16 vCPUs (AMD EPYC, Intel Xeon).", "r²SCAN+rVV10 force constants in VASP, 4 runs (97 to 102 atoms): 886 to 2,723 s each on 16 vCPUs (AMD EPYC, Intel Xeon).", "r²SCAN+rVV10 elastic constants in VASP, 5 runs (97 to 102 atoms): 1,452 to 3,715 s each on 16 vCPUs (AMD EPYC, Intel Xeon).", "HSE06 levels in VASP, 4 runs (97 to 102 atoms): 176 to 258 s each on 16 vCPUs (AMD EPYC).", "r²SCAN optical spectrum in VASP, 4 runs (97 to 102 atoms): 579 to 1,012 s each on 16 vCPUs (AMD EPYC, Intel Xeon).", "r²SCAN response to a field in VASP (again, by damped steps, as the Born charges had missed their sum rule), 2 runs (97 to 100 atoms): 1,639 to 2,908 s each on 16 vCPUs (AMD EPYC, Intel Xeon).", "r²SCAN+rVV10 elastic constants in VASP, with no result: 2,100 s on 16 vCPUs (AMD EPYC)."]}